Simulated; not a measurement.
{"formula": "BaZn3As3", "space_group": "Pm-3n", "property": "relaxed structure and formation energy", "method": {"name": "r²SCAN", "program": "dft", "known_error": "On compounds other than oxides and halides in our tests, it missed measured formation enthalpies by 0.06 eV per atom and volumes by 1.6% on average. Its competing phases and elements may have used any of our builds. Put on one zero, their energies agreed within 0.13 meV per atom in nine of ten, but about one magnetic run in fifty ended in another state."}, "notes": ["A learned potential took the relaxation's first steps, and DFT finished it. No distortion of lower symmetry was looked for, except any that an order of spins or orbitals brings, so the crystal may be unstable against one.", "The hull is built from a list of measured and predicted phases of these elements, in the same method. Most of those were relaxed by a learned potential and then loosely by DFT, which in a few left the potential's cell as it was.", "The states at the Fermi level are averaged over about 0.1 eV.", "The formation energy is relative to bcc Ba, hcp Zn and black As (not its usual form).", "Our list of phases has no other structure of this formula, so none was compared."], "structure": {"cell": {"a": 6.935}, "sites": [["Ba", "2a", 0, 0, 0], ["Zn", "6c", 0.25, 0, 0.5], ["As", "6d", 0.25, 0.5, 0]], "relaxed_in": "r²SCAN", "before_relaxation": {"source": "a calculated one from the Alexandria database", "space_group": "Pm-3n", "cell": {"a": 7.022}, "sites": [["Ba", "2a", 0, 0, 0], ["Zn", "6c", 0.25, 0, 0.5], ["As", "6d", 0.25, 0.5, 0]]}}, "values": {"formation_energy_eV_per_atom": -0.605, "energy_above_hull_meV_per_atom": 58, "cohesive_energy_eV_per_atom": 2.76, "band_gap_eV": 0.0, "states_at_fermi_level_per_eV_per_atom": 0.14, "unenhanced_sommerfeld_coefficient_mJ_per_K2_per_mol_of_atoms": 0.33, "density_g_per_cm3": 5.56, "volume_Å3_per_atom": 23.82, "magnetic_order": "none", "dimensions_of_bonding": 3, "is_polar": false, "nearest_neighbours_Å": {"Zn–As": 2.45, "Ba–Zn": 3.88}, "neighbours": {"Ba": "12 Zn at 3.88 Å and 12 As at 3.88 Å [BaAs₁₂ icosahedron]", "Zn": "4 As at 2.45 Å, 2 Zn at 3.47 Å and 4 Ba at 3.88 Å [ZnAs₄ tetrahedron, angles 90 to 120°]", "As": "4 Zn at 2.45 Å and 4 Ba at 3.88 Å"}, "lowest_mixture_of_other_formulas": [{"formula": "BaZn2As2", "space_group": "Pnma", "share_of_atoms": 0.714, "formation_energy_eV_per_atom": -0.84, "structure_is_from": "the Materials Project"}, {"formula": "Zn3As2", "space_group": "I4_1/acd", "share_of_atoms": 0.179, "formation_energy_eV_per_atom": -0.221, "structure_is_from": "the Materials Project"}, {"formula": "ZnAs2", "space_group": "P2_1/c", "share_of_atoms": 0.107, "formation_energy_eV_per_atom": -0.223, "structure_is_from": "the Materials Project"}], "energy_above_that_mixture_meV_per_atom": 58}, "notes_on_the_results": {"notes": ["Through its 12 As, Ba shares faces with 8 Ba and 12 Zn, edges with 6 Ba, and corners with 12 Zn. Through its 4 As, Zn shares faces with 4 Ba, edges with 2 Zn, and corners with 4 Ba and 8 Zn (Zn–As–Zn 120°).", "No lower state came from starting with parallel spins."]}, "run_times": {"relaxation_and_ground_state": ["The learned potential PET-MAD, first guess at the structure, which DFT may not use (14 atoms): 13 s on 4 vCPUs (AMD EPYC).", "r²SCAN single point, 4 runs (14 atoms): from 9 s (5×5×5 k-mesh, light settings) to 13 s (5×5×5 k-mesh, spin-polarised, light settings) on 4 vCPUs (AMD EPYC), summing to 43 s.", "r²SCAN relaxation, 2 runs (14 atoms): 8 s (128 k-points, 4 steps) and 10 s (256 k-points, 2 steps) on 16 vCPUs (AMD EPYC).", "r²SCAN single point with band energies, 2 runs (14 atoms, 128 k-points, bands at 48 k-points): 11 s each on 16 vCPUs (AMD EPYC).", "Together these used 14 vCPU-minutes."]}}